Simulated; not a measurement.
{"formula": "Zr5CSb3", "space_group": "P6_3/mcm", "property": "shifts of the vibrations at Γ with pressure", "method": {"name": "harmonic modes at Γ, from force constants by perturbation theory in r²SCAN, in cells with 2% less and more volume, with the shape and atoms relaxed", "program": "The DFT code, with our own scripts for the modes and their slopes", "known_error": "In our only test on a metal, Sb, the slope was nearly twice the measured one, while in 14 insulators without moments, half of 62 measured slopes, all under 10 cm⁻¹ per GPa, were met within 0.4."}, "notes": ["A Grüneisen parameter is −d ln ν/d ln V, and a slope is that times the frequency over the bulk modulus, both at zero pressure and 0 K.", "In our tests, two codes' Grüneisen parameters differed by up to 0.15 for lines above 170 cm⁻¹, and mostly by up to 0.4 for those from 90 to 150, and none under 90 was compared. For a line near 90 cm⁻¹ that pressure softens fast, they were −5.9 and −4.4.", "In our tests on 20 non-magnetic metals in r²SCAN, 1.5 times the k-points along each axis changed the highest line's Grüneisen parameter by 3% or less in 18, and by 10 and 14% in the other two.", "The k-points can move a metal's low modes far: in our tests a denser mesh raised one by half in one metal, and made a large imaginary one real in another.", "The values leave out spin–orbit coupling."], "caution": "Some of these results are doubtful; see the notes after them.", "structure": {"cell": {"a": 8.406, "c": 5.871}, "sites": [["Zr", "4d", "1/3", "2/3", 0], ["Zr", "6g", 0.2202, 0, 0.25], ["C", "2b", 0, 0, 0], ["Sb", "6g", 0.5958, 0, 0.25]], "relaxed_in": "r²SCAN", "starting_structure": "a calculated one from the Materials Project"}, "values": {"highest_mode_slope_cm-1_per_GPa": 4.1, "highest_mode_gruneisen_parameter": 0.83, "least_gruneisen_parameter_of_modes_from_50_cm-1": 0.22, "modes": [{"frequency_cm-1": 77, "symmetry": "A2u", "allowed_in": "infrared", "gruneisen_parameter": 4.6, "slope_cm-1_per_GPa": 2.9, "kinetic_energy_and_motion": "Zr 66%, Sb 32%"}, {"frequency_cm-1": 82, "symmetry": "E2g", "allowed_in": "Raman", "gruneisen_parameter": 2.4, "slope_cm-1_per_GPa": 1.6, "kinetic_energy_and_motion": "Zr 57%, Sb 43%"}, {"frequency_cm-1": 88, "symmetry": "E1g", "allowed_in": "Raman", "gruneisen_parameter": 3.5, "slope_cm-1_per_GPa": 2.5, "kinetic_energy_and_motion": "Zr 71%, Sb 29%"}, {"frequency_cm-1": 93, "symmetry": "E2u", "allowed_in": "neither Raman nor infrared", "gruneisen_parameter": 1.8, "slope_cm-1_per_GPa": 1.4, "kinetic_energy_and_motion": "Sb 88%"}, {"frequency_cm-1": 106, "symmetry": "E1u", "allowed_in": "infrared", "gruneisen_parameter": 1.6, "slope_cm-1_per_GPa": 1.4, "kinetic_energy_and_motion": "Zr 53%, Sb 45%"}, {"frequency_cm-1": 113, "symmetry": "E1g", "allowed_in": "Raman", "gruneisen_parameter": 2.6, "slope_cm-1_per_GPa": 2.4, "kinetic_energy_and_motion": "Zr 50%, Sb 50%"}, {"frequency_cm-1": 120, "symmetry": "A2g", "allowed_in": "neither Raman nor infrared", "gruneisen_parameter": 1.4, "slope_cm-1_per_GPa": 1.4, "kinetic_energy_and_motion": "Sb 56%, Zr 44%"}, {"frequency_cm-1": 127, "symmetry": "B1g", "allowed_in": "neither Raman nor infrared", "gruneisen_parameter": 2.0, "slope_cm-1_per_GPa": 2.1, "kinetic_energy_and_motion": "Zr 100%"}, {"frequency_cm-1": 130, "symmetry": "B1u", "allowed_in": "neither Raman nor infrared", "gruneisen_parameter": 1.3, "slope_cm-1_per_GPa": 1.4, "kinetic_energy_and_motion": "Sb 92%"}, {"frequency_cm-1": 133, "symmetry": "E2g", "allowed_in": "Raman", "gruneisen_parameter": 2.2, "slope_cm-1_per_GPa": 2.4, "kinetic_energy_and_motion": "Zr 78%, Sb 22%"}, {"frequency_cm-1": 143, "symmetry": "B2g", "allowed_in": "neither Raman nor infrared", "gruneisen_parameter": 1.4, "slope_cm-1_per_GPa": 1.6, "kinetic_energy_and_motion": "Sb 89%"}, {"frequency_cm-1": 148, "symmetry": "E2u", "allowed_in": "neither Raman nor infrared", "gruneisen_parameter": 2.2, "slope_cm-1_per_GPa": 2.7, "kinetic_energy_and_motion": "Zr 89%"}, {"frequency_cm-1": 148, "symmetry": "A2u", "allowed_in": "infrared", "gruneisen_parameter": 2.1, "slope_cm-1_per_GPa": 2.6, "kinetic_energy_and_motion": "Zr 75%, Sb 25%"}, {"frequency_cm-1": 152, "symmetry": "B2u", "allowed_in": "neither Raman nor infrared", "gruneisen_parameter": 1.7, "slope_cm-1_per_GPa": 2.1, "kinetic_energy_and_motion": "Sb 59%, Zr 41%"}, {"frequency_cm-1": 154, "symmetry": "A1g", "allowed_in": "Raman", "gruneisen_parameter": 1.4, "slope_cm-1_per_GPa": 1.8, "kinetic_energy_and_motion": "Sb 97%"}, {"frequency_cm-1": 157, "symmetry": "E1u", "allowed_in": "infrared", "gruneisen_parameter": 1.9, "slope_cm-1_per_GPa": 2.5, "kinetic_energy_and_motion": "Zr 57%, Sb 42%"}, {"frequency_cm-1": 159, "symmetry": "E2g", "allowed_in": "Raman", "gruneisen_parameter": 1.7, "slope_cm-1_per_GPa": 2.2, "kinetic_energy_and_motion": "Sb 59%, Zr 41%"}, {"frequency_cm-1": 171, "symmetry": "B2g", "allowed_in": "neither Raman nor infrared", "gruneisen_parameter": 1.48, "slope_cm-1_per_GPa": 2.1, "kinetic_energy_and_motion": "Zr 89%"}, {"frequency_cm-1": 179, "symmetry": "E2u", "allowed_in": "neither Raman nor infrared", "gruneisen_parameter": 1.81, "slope_cm-1_per_GPa": 2.7, "kinetic_energy_and_motion": "Zr 97%"}, {"frequency_cm-1": 183, "symmetry": "B1u", "allowed_in": "neither Raman nor infrared", "gruneisen_parameter": 1.23, "slope_cm-1_per_GPa": 1.9, "kinetic_energy_and_motion": "Zr 94%"}, {"frequency_cm-1": 189, "symmetry": "A2g", "allowed_in": "neither Raman nor infrared", "gruneisen_parameter": 1.6, "slope_cm-1_per_GPa": 2.5, "kinetic_energy_and_motion": "Zr 69%, Sb 31%"}, {"frequency_cm-1": 191, "symmetry": "E2g", "allowed_in": "Raman", "gruneisen_parameter": 1.92, "slope_cm-1_per_GPa": 3.0, "kinetic_energy_and_motion": "Zr 50%, Sb 50%"}, {"frequency_cm-1": 202, "symmetry": "E1u", "allowed_in": "infrared", "gruneisen_parameter": 1.73, "slope_cm-1_per_GPa": 2.9, "kinetic_energy_and_motion": "Zr 80%, Sb 20%"}, {"frequency_cm-1": 207, "symmetry": "A1g", "allowed_in": "Raman", "gruneisen_parameter": 1.39, "slope_cm-1_per_GPa": 2.4, "kinetic_energy_and_motion": "Zr 97%"}, {"frequency_cm-1": 211, "symmetry": "B2u", "allowed_in": "neither Raman nor infrared", "gruneisen_parameter": 1.69, "slope_cm-1_per_GPa": 2.9, "kinetic_energy_and_motion": "Zr 59%, Sb 41%"}, {"frequency_cm-1": 214, "symmetry": "E2g", "allowed_in": "Raman", "gruneisen_parameter": 1.78, "slope_cm-1_per_GPa": 3.1, "kinetic_energy_and_motion": "Zr 74%, Sb 26%"}, {"frequency_cm-1": 214, "symmetry": "E1g", "allowed_in": "Raman", "gruneisen_parameter": 1.75, "slope_cm-1_per_GPa": 3.1, "kinetic_energy_and_motion": "Zr 79%, Sb 21%"}, {"frequency_cm-1": 225, "symmetry": "E1u", "allowed_in": "infrared", "gruneisen_parameter": 1.84, "slope_cm-1_per_GPa": 3.4, "kinetic_energy_and_motion": "Zr 51%, Sb 49%"}, {"frequency_cm-1": 263, "symmetry": "B1u", "allowed_in": "neither Raman nor infrared", "gruneisen_parameter": 1.74, "slope_cm-1_per_GPa": 3.8, "kinetic_energy_and_motion": "Zr 98%"}, {"frequency_cm-1": 273, "symmetry": "A2g", "allowed_in": "neither Raman nor infrared", "gruneisen_parameter": 1.83, "slope_cm-1_per_GPa": 4.1, "kinetic_energy_and_motion": "Zr 87%"}, {"frequency_cm-1": 402, "symmetry": "E2u", "allowed_in": "neither Raman nor infrared", "gruneisen_parameter": 0.9, "slope_cm-1_per_GPa": 3.0, "kinetic_energy_and_motion": "C 98%; stretches Zr–C"}, {"frequency_cm-1": 422, "symmetry": "A2u", "allowed_in": "infrared", "gruneisen_parameter": 0.22, "slope_cm-1_per_GPa": 0.8, "kinetic_energy_and_motion": "C 96%; stretches Zr–C"}, {"frequency_cm-1": 451, "symmetry": "E1u", "allowed_in": "infrared", "gruneisen_parameter": 1.15, "slope_cm-1_per_GPa": 4.2, "kinetic_energy_and_motion": "C 97%; stretches Zr–C"}, {"frequency_cm-1": 608, "symmetry": "B1u", "allowed_in": "neither Raman nor infrared", "gruneisen_parameter": 0.83, "slope_cm-1_per_GPa": 4.1, "kinetic_energy_and_motion": "C 99%; stretches Zr–C"}], "bulk_modulus_GPa": 122, "percent_change_of_axes_for_1_percent_of_volume": {"a": 0.31, "c": 0.37}}, "ground_state": {"method": "r²SCAN", "program": "dft", "energy_above_hull_meV_per_atom": 0, "magnetic_order": "none"}, "notes_on_the_results": {"notes": ["If it's really a metal, free electrons largely hide the infrared lines.", "A separate calculation of its harmonic spectrum, by frozen waves, found no imaginary mode at its own wavevectors."]}, "run_times": {"this_property": ["r²SCAN relaxation in a fixed cell, 5 runs (18 atoms, 324 k-points): from 17 s (1 step) to 51 s (4 steps) on 16 vCPUs (Intel Xeon), summing to 2.4 min.", "r²SCAN DFPT Γ-point phonons with their ground state, 3 runs (18 atoms, 324 k-points): 34 to 47 min each on 16 vCPUs (Intel Xeon), summing to 2.0 h.", "Together these used 33 vCPU-hours."]}}